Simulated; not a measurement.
{"formula": "Mg2Zr2Ag", "space_group": "I4/mmm", "property": "electric field gradients and quadrupole couplings", "method": {"name": "r²SCAN", "program": "dft", "known_error": "In our tests on 74 crystals, 83 quadrupole couplings of various elements lay typically 10% from the measured ones, and within 25% four times in five, though small ones can be far off."}, "notes": ["The gradients are for atoms at rest. Vzz is the tensor's principal value of largest size. A coupling is the size of eQVzz/h, for the isotope's tabulated quadrupole moment Q (Stone, IAEA, INDC(NDS)-0833, 2021)."], "caution": "Some of these results are doubtful; see the notes after them.", "structure": {"cell": {"a": 3.136, "c": 21.47}, "sites": [["Mg", "4e", 0, 0, 0.4161], ["Zr", "4e", 0, 0, 0.1982], ["Ag", "2a", 0, 0, 0]], "relaxed_in": "r²SCAN", "starting_structure": "a calculated one from the Alexandria database"}, "values": {"sites": {"Mg": {"Vzz_1e21_V_per_m2": -0.47, "asymmetry": 0.0, "Vzz_axis": "along c", "isotope": "25Mg", "quadrupole_coupling_size_MHz": 2.28, "highest_NQR_line_MHz": 0.685}, "Zr": {"Vzz_1e21_V_per_m2": -0.49, "asymmetry": 0.0, "isotope": "91Zr", "quadrupole_coupling_size_MHz": 2.1, "highest_NQR_line_MHz": 0.629}, "Ag": {"Vzz_1e21_V_per_m2": 2.34, "asymmetry": 0.0}}}, "ground_state": {"method": "r²SCAN", "program": "dft", "energy_above_hull_meV_per_atom": 2, "magnetic_order": "none"}, "notes_on_the_results": {"notes": ["At Zr and Ag, a coarser mesh of k-points may change the gradient by up to a quarter, or by 0.04 × 10²¹ V/m² where it is small."]}, "run_times": {"this_property": ["r²SCAN single point with electric field gradients, 2 runs (5 atoms): 18 s (2,048 k-points) and 31 s (3,872 k-points) on 4 vCPUs (AMD EPYC)."]}}